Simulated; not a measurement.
{"material": "Cu₅Sn₄ with Bi on 1 of 12 Sn sites", "family": "alloyed compounds of solder joints and wire bonds", "design": {"compound": "Cu5Sn4", "pad_additive": "none", "pad_percent": 40, "solder_additive": "Bi", "solder_percent": 10}, "formula": "Cu15Sn11Bi", "started_from": "a structure of the plain compound from a list of calculated crystals, which a learned potential may have relaxed", "space_group_of_that_start": "C2", "method": "r²SCAN, at 0 K, with the cell and atoms relaxed and without spin–orbit coupling", "check_against_measurements": {"summary": "For plain compounds the change of volume passed its check against diffraction, where differences between two missed by 1.6 percentage points (root mean square, 106 crystals), or 2.1 for those of Fe and Co (19). So did an additive's effect on it in alloys without Fe or Co, missing by 0.8 in 10 series. The heat was compared with calorimetry on 52 crystals, and on 11 additions, whose effects it missed by 3.7 kJ for each mole of atoms, against a bar of 2.5, and the energy above rivals is unchecked.", "properties": {"change of volume": {"bar": "missed, with an error in an additive's effect of 1.01 percentage points in alloys with Fe or Co, the only ones that missed, against a bar of 1 and 1.7 for predicting no change", "least_change_taken_as_resolved": "2.2 percentage points"}, "heat of reaction": {"bar": "missed, with an error in a change of 11 kJ for each mole of atoms, against a bar of 8 and 27 for predicting no change", "least_change_taken_as_resolved": "11.1 kJ/mol of atoms"}}}, "warnings": "The compound is in the lowest of the ordered structures that were tried, which isn't always the one that is known, and it may form only when hot or under pressure. Most measured compounds of Cu, Ni, Fe and Co give out more heat than is calculated, so a positive heat needn't mean that one doesn't form. The rivals are the elements and a list of binary compounds, calculated in the same way, with no solid solutions or ternary compounds. Phonons aren't tested.", "volume_change_on_forming_from_the_solid_elements_percent": -6.69, "heat_of_formation_kJ_per_mole_of_atoms": -1.44, "energy_above_its_rivals_kJ_per_mole_of_atoms": 2.64, "rivals_lowest_mixture_by_shares_of_the_atoms": {"Cu": 0.148, "Bi": 0.037, "CuSn": 0.815}, "largest_move_of_an_atom_on_relaxing_angstrom": 0.06, "largest_strain_of_the_cells_shape_percent": 0.2, "passes_the_test_of_stability": true, "test_of_stability": "On relaxing, no atom moves by over 0.6 Å and the cell's shape strains by at most 12%. The crystal also lies at most 5 kJ for each mole of atoms above its rivals, or, if the compound without additives already lies above its own rivals, at most 5 kJ more than that.", "volume_cubic_angstrom_per_atom": 17.683, "density_g_per_cm3": 8.584, "structure_before_relaxing": {"cell_angstrom": [[6.3691, -3.6708, 0.0], [6.3691, 3.6708, 0.0], [-0.0975, 0.0, 10.1908]], "symbols": ["Cu", "Cu", "Cu", "Cu", "Cu", "Cu", "Cu", "Cu", "Cu", "Cu", "Cu", "Cu", "Cu", "Cu", "Cu", "Sn", "Bi", "Sn", "Sn", "Sn", "Sn", "Sn", "Sn", "Sn", "Sn", "Sn", "Sn"], "fractional_positions": [[0.32092, 0.67908, 0.0], [0.97927, 0.00331, 0.37663], [0.99669, 0.02073, 0.62337], [0.99636, 0.98901, 0.12533], [0.01099, 0.00364, 0.87467], [0.97402, 0.68583, 0.25008], [0.31417, 0.02598, 0.74992], [0.66215, 0.68824, 0.37706], [0.31176, 0.33785, 0.62294], [0.64706, 0.68646, 0.12528], [0.31354, 0.35294, 0.87472], [0.29863, 0.38073, 0.12536], [0.61927, 0.70137, 0.87464], [0.29411, 0.36816, 0.37626], [0.63184, 0.70589, 0.62374], [0.67828, 0.32172, 0.0], [0.65138, 0.34862, 0.5], [0.62235, 0.05179, 0.24968], [0.94821, 0.37765, 0.75032], [0.31383, 0.04447, 0.01943], [0.95553, 0.68617, 0.98057], [0.31209, 0.02528, 0.48002], [0.97472, 0.68791, 0.51998], [0.34171, 0.67776, 0.26952], [0.32224, 0.65829, 0.73048], [0.96978, 0.32859, 0.24983], [0.67141, 0.03022, 0.75017]]}, "structure_after_relaxing": {"cell_angstrom": [[6.3588, -3.6754, 0.0053], [6.3588, 3.6754, 0.0053], [-0.0889, -0.0, 10.2142]], "symbols": ["Cu", "Cu", "Cu", "Cu", "Cu", "Cu", "Cu", "Cu", "Cu", "Cu", "Cu", "Cu", "Cu", "Cu", "Cu", "Sn", "Bi", "Sn", "Sn", "Sn", "Sn", "Sn", "Sn", "Sn", "Sn", "Sn", "Sn"], "fractional_positions": [[0.32231, 0.67769, 0.0], [0.98641, -0.00162, 0.37446], [1.00162, 0.01359, 0.62554], [0.99559, 0.98956, 0.12459], [0.01044, 0.00441, 0.87541], [0.97301, 0.68606, 0.2504], [0.31394, 0.02699, 0.7496], [0.65833, 0.69715, 0.37483], [0.30285, 0.34167, 0.62517], [0.64732, 0.68467, 0.12496], [0.31533, 0.35268, 0.87504], [0.29881, 0.37939, 0.12486], [0.62061, 0.70119, 0.87514], [0.28878, 0.36725, 0.37443], [0.63275, 0.71122, 0.62557], [0.67756, 0.32244, 0.0], [0.65151, 0.34849, 0.5], [0.62227, 0.0492, 0.24642], [0.9508, 0.37773, 0.75358], [0.31477, 0.04216, 0.01871], [0.95784, 0.68523, 0.98129], [0.31202, 0.02487, 0.48086], [0.97513, 0.68798, 0.51914], [0.33831, 0.68002, 0.26643], [0.31998, 0.66169, 0.73357], [0.97264, 0.32863, 0.24656], [0.67137, 0.02736, 0.75344]]}, "additives_sites": "One ordered arrangement, the lowest that the learned potential PET-MAD found on relaxing candidates. It also gave the starting volume.", "unused_percentage": "Where the design's additive is \"none\", nothing is added, and the percentage beside it has no effect.", "run_times": ["search of arrangements with the learned potential PET-MAD (27 atoms): 13 s on 16 vCPUs (Intel Xeon).", "r²SCAN relaxation of the cell, 2 runs (27 atoms): 492 to 652 s each on 16 vCPUs (AMD EPYC, Intel Xeon).", "r²SCAN bands in the DFT code (27 atoms): 253 s on 16 vCPUs (Intel Xeon)."]}